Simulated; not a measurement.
{"formula": "CaCrF5", "space_group": "C2/c", "property": "surface energy and band edges", "of": {"face": "(0 0 1)", "termination": "half a plane of CaF, with F at 0.90 Å beneath it as cut"}, "method": {"name": "r²SCAN+U (U = 1 eV on Cr) on a slab, with HSE06 for the band edges that are marked so", "program": "dft", "known_error": "Magnets with a gap are untested, and on ten faces of other crystals ionisation energies were on average 0.8 eV too low in r²SCAN and 0.4 eV off in HSE06, and up to 1.7 and 1.1 too low. No slab in those tests had a U."}, "notes": ["The slab was started in the crystal's magnetic order, and no other was tried at the face.", "The band edges are the crystal's own, and leave out the face's states in the gap.", "The moments are sizes, for each element's outermost atoms, however deep those lie. Each is within a sphere whose radius is about 0.4 of its atom's shortest bond, so a change in that bond at the face changes the value by that alone.", "The cut leaves half of one plane on each side, and a face that ends in a whole plane can have very different values.", "The cut breaks 10.4 Ca–F (2.20 to 2.39 Å) and 3.5 Cr–F (1.95 Å) bonds per nm², for the two new faces together.", "With a U, the d or f electrons at a face may have several states, and no other was sought.", "The slab is bare and stoichiometric. A learned potential (PET-OMat) chose its cut and starting positions, from which r²SCAN+U relaxed it, with its middle held. A reconstruction may have been missed.", "The remaining notes are on the crystal's structure and ground state.", "In our tests on five chlorides and bromides, the gap in r²SCAN with a U was up to 1.5 eV too narrow. We have tested no fluoride, whose gap may be several eV too narrow.", "r²SCAN+U can choose the wrong magnetic order, or give one to a crystal that really has none."], "caution": "Some of these results are doubtful; see the notes after them.", "values": {"surface_energy_J_per_m2": 0.88, "ionisation_energy_eV": 7.11, "electron_affinity_eV": 3.74, "ionisation_energy_hse06_eV": 8.31, "electron_affinity_hse06_eV": 3.13, "gap_at_face_eV": 2.24, "filled_surface_states_above_valence_top_eV": 0.4, "empty_surface_states_below_conduction_bottom_eV": 0.74, "tensile_surface_stress_averaged_over_directions_N_per_m": 0.1, "outer_atoms_move_out_from_slab_middle_A": {"F": -0.01, "Ca": -0.86}, "moment_within_spheres_of_topmost_atoms_μB": {"Cr": 2.3}, "their_moment_within_spheres_in_the_crystal_μB": {"Cr": 2.37}}, "structure": {"cell": {"a": 8.966, "b": 6.459, "c": 7.535, "beta": 114.91}, "sites": [["Ca", "4e", 0, 0.4554, 0.25], ["Cr", "4a", 0, 0, 0], ["F", "4e", 0, 0.0755, 0.25], ["F", "8f", 0.0124, 0.2933, 0.9712], ["F", "8f", 0.2299, 0.0219, 0.6186]], "relaxed_in": "r²SCAN+U (U = 1 eV on Cr)", "starting_structure": "a measured one from the Crystallography Open Database", "slab": {"atoms": 84, "thickness_A": 20.5, "surface_cell": {"a": 6.46, "b": 8.97, "gamma": 90.0}}}, "ground_state": {"method": "r²SCAN+U", "program": "dft", "energy_above_hull_meV_per_atom": 7, "magnetic_order": "antiferromagnetic"}, "notes_on_the_results": {"notes": ["Relaxing moves Ca atoms by up to 1.1 Å, so the values are of a face that has rearranged, and may no longer end as it was cut."]}, "run_times": {"this_property": ["The learned potential PET-OMat, first guess at the structure, which DFT may not use (14 atoms): 10 s on 4 vCPUs (Intel Xeon).", "The learned potential PET-OMat, screening and relaxations of candidate slabs, 4 runs: from 1.8 min (at most 96 atoms, 1 face) to 6.0 min (at most 96 atoms, 14 faces) on 16 vCPUs, summing to 15 min.", "r²SCAN+U relaxation in a fixed cell (56 atoms, 6 k-points, spin-polarised, cell with vacuum, 5 steps): 44 s on 16 vCPUs (AMD EPYC).", "r²SCAN+U single point (56 atoms, 8 k-points, spin-polarised, cell with vacuum): 49 s on 16 vCPUs (AMD EPYC).", "r²SCAN+U single point (14 atoms, 64 k-points, spin-polarised): 33 s on 4 vCPUs (Intel Xeon Platinum 8488C).", "r²SCAN+U relaxation in a fixed cell, 4 runs (spin-polarised, cell with vacuum): from 41 s (42 atoms, 9 k-points, 5 steps) to 2.3 min (84 atoms, 6 k-points, 8 steps) on 16 vCPUs (AMD EPYC), summing to 5.6 min.", "r²SCAN+U single point, 8 runs (spin-polarised): from 9 s (14 atoms, 60 k-points) to 2.1 min (84 atoms, 12 k-points, cell with vacuum) on 16 vCPUs (AMD EPYC), summing to 6.7 min.", "r²SCAN+U single point with band energies, 2 runs (84 atoms, spin-polarised, cell with vacuum): 3.0 min (8 k-points, bands at 22 k-points) and 4.6 min (12 k-points, bands at 20 k-points) on 16 vCPUs (AMD EPYC).", "r²SCAN+U single point with band energies, 2 runs (14 atoms, bands at 1 k-point, spin-polarised): 14 s (32 k-points) and 17 s (45 k-points) on 4 vCPUs (AMD EPYC).", "HSE06 single point with band energies (14 atoms, 32 k-points, bands at 1 k-point, spin-polarised): 23 s on 16 vCPUs (AMD EPYC).", "HSE06 single point, 2 runs (56 atoms, spin-polarised, cell with vacuum): 2.6 min (4 k-points) and 4.1 min (6 k-points) on 16 vCPUs (AMD EPYC).", "Together these used 12 vCPU-hours.", "These runs were for 3 cuts of its faces together."]}}